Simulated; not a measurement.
{"formula": "ZrSiO4", "space_group": "I4_1/amd", "property": "relaxed structure and ground state", "method": {"name": "r²SCAN0", "program": "dft", "in_general": "The crystal is relaxed with density functional theory in a plane-wave PAW code, using r²SCAN0, a hybrid of r²SCAN with a quarter of exact exchange, with spin. DFT starts from a learned potential's guess (PET-MAD or PET-OMat) where that lies near the starting structure, and from the starting structure too where the guess goes far. A few collinear magnetic orders are tried wherever a moment survives, and the relaxation keeps the starting symmetry unless such an order lowers it. All this is at 0 K, for perfectly ordered crystals, without zero-point energy, spin–orbit coupling, a Hubbard U or long-range dispersion forces. Here r²SCAN relaxes each crystal first and searches its magnetic orders. r²SCAN0 then relaxes it again on a coarser k-mesh, and its energy is corrected to the usual mesh by the change that r²SCAN shows between the two. In HSE06, where we tested it, that leaves an error of about 2 meV per atom in an insulator, and up to 20 in a metal. Where both functionals give a crystal no moments and a gap of over 0.15 eV, and r²SCAN shows that the coarser mesh displaces its structure, that is corrected in the same way."}, "values": {"volume_Å3_per_atom": 10.76, "density_g_per_cm3": 4.71, "formation_energy_eV_per_atom": -3.508, "band_gap_eV": 7.72, "least_direct_gap_eV": 8.02, "magnetic_order": "none"}, "structure": {"origin_choice": 2, "cell": {"a": 6.587, "c": 5.954}, "sites": [["Zr", "4a", 0, 0.75, 0.125], ["Si", "4b", 0, 0.25, 0.375], ["O", "16h", 0, 0.0661, 0.196]], "relaxed_in": "r²SCAN0", "starting_structure": "a measured one from the Crystallography Open Database", "before_relaxation": {"space_group": "I4_1/amd", "origin_choice": 2, "cell": {"a": 6.614, "c": 5.985}, "sites": [["Zr", "4a", 0, 0.75, 0.125], ["Si", "4b", 0, 0.25, 0.375], ["O", "16h", 0, 0.0658, 0.1954]]}}, "measured": ["Measured at an unlisted temperature: a = 6.604 Å and c = 5.978 Å (Kolesov et al., European Journal of Mineralogy, 2001; COD 9005518). The relaxed volume is 0.9% smaller. In the measured cell, the relaxed fractional coordinates put every atom within 0.01 Å of its measured place.", "The calculation began from the structure of COD 9002555 (Finch et al., American Mineralogist 86, 681, 2001)."], "notes_on_the_results": {"notes": ["Relaxed ZrSiO₄: space group I4_1/amd, 12 atoms in the primitive cell, 10.76 Å³ per atom, 4.71 g/cm³", "Neighbours: Zr has 8 O (4 at 2.12 and 4 at 2.26 Å). Si has 4 O at 1.61 Å [SiO₄ tetrahedron, angles 97 to 116°]. O has 1 Si at 1.61 Å and 2 Zr at 2.12 and 2.26 Å. The shortest Zr–Si distance is 2.98 Å, Zr–Zr 3.61 Å and Si–Si 3.61 Å.", "Formation energy: −3.508 eV per atom, from ω-Zr (space group P6/mmm; r²SCAN0 puts this form 18 meV per atom lower than hcp Zr), Si (space group Fd-3m) and O₂ molecules.", "Magnetism: no moments.", "r²SCAN had relaxed the crystal to 10.95 Å³ per atom.", "Band gap (r²SCAN0): 7.72 eV, indirect, from Γ to a point near k = (0.42, 0.39, 0.45). The least direct gap is 8.02 eV, at Γ. On this structure r²SCAN's gap is 5.33 eV, and its least direct gap is 5.56 eV. Here k is in the reciprocal axes of the conventional cell."]}, "run_times": {"this_calculation": ["r²SCAN single point, 4 runs (12 atoms): from 2 s (3×3×3 k-mesh) to 16 s (7×7×7 k-mesh) on 4 vCPUs, summing to 29 s.", "r²SCAN relaxation (12 atoms, 4×4×4 k-mesh, 4 steps): 7 s on 4 vCPUs (AMD EPYC).", "r²SCAN0 relaxation (12 atoms, 3×3×3 k-mesh, 6 steps): 31 s on 16 vCPUs (Intel Xeon).", "r²SCAN single point with band energies, 3 runs (12 atoms, 4×4×4 k-mesh): from 3 s (bands at 31 k-points) to 9 s (bands at 60 k-points) on 4 vCPUs (Intel Xeon), summing to 15 s.", "r²SCAN0 single point with band energies (12 atoms, 45 k-points, bands at 3 k-points): 19 s on 16 vCPUs (Intel Xeon).", "Together these used 17 vCPU-minutes."]}}